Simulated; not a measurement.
{"formula": "MgCdTeSe", "space_group": "Cc", "property": "effective masses", "method": {"name": "r²SCAN+rVV10 without spin–orbit coupling or phonons, as the bare bands' conductivity masses, averaged over each edge's carriers at 300 K", "program": "The DFT code and BoltzTraP2 26.3.1", "known_error": "In our tests against HSE06 with spin–orbit coupling, r²SCAN's mean masses were 8% off for the electrons of 12 semiconductors and 13% off for the holes of nine, which were mostly too light."}, "notes": ["A carrier's mass is the harmonic mean over directions.", "The distance to the next band is the least at one k-point, among the states within 0.1 eV of the edge.", "Spin–orbit coupling on its heavy atoms can change the masses markedly.", "The remaining notes are on the crystal's structure and ground state.", "The gap in r²SCAN+rVV10 is typically 20 to 30% too narrow, by our tests.", "With spin–orbit coupling a gap in r²SCAN+rVV10 is usually too narrow, so it needn't be nearer the real one than the gap without."], "values": {"electron_mass_mₑ": 0.17, "electron_masses_by_direction_mₑ": {"at 3° from c": 0.18, "across that direction": 0.17}, "electron_density_of_states_mass_mₑ": 0.17, "effective_density_of_conduction_states_at_300_K_per_cm3": 1.7e+18, "conduction_bottom_at": "Γ", "distance_to_the_next_conduction_band_eV": 1.12, "hole_mass_mₑ": 0.73, "hole_masses_by_direction_mₑ": {"at 14° from the normal to the bc plane": 0.35, "along b": 1.2, "at 14° from c": 2.3}, "hole_density_of_states_mass_mₑ": 1.0, "effective_density_of_valence_states_at_300_K_per_cm3": 2.5e+19, "valence_top_at": "Γ", "distance_to_the_next_valence_band_eV": 0.05}, "structure": {"cell": {"a": 8.828, "b": 8.826, "c": 7.632, "beta": 125.17}, "sites": [["Mg", "4a", 0, 0.1096, 0], ["Cd", "4a", 0.0245, 0.3659, 0.4991], ["Te", "4a", 0.3841, 0.1302, 0.2493], ["Se", "4a", 0.3933, 0.3793, 0.7497]], "relaxed_in": "r²SCAN+rVV10", "starting_structure": "a calculated one from the Open Quantum Materials Database"}, "ground_state": {"method": "r²SCAN+rVV10", "program": "dft", "energy_above_hull_meV_per_atom": 74, "magnetic_order": "none"}, "run_times": {"this_property": ["r²SCAN+rVV10 single point with band energies, 5 runs (8 atoms, 36 k-points): from 6 s (bands at 72 k-points) to 17 s (bands at 320 k-points) on 16 vCPUs (AMD EPYC), summing to 72 s.", "r²SCAN+rVV10 single point with band energies (8 atoms, 36 k-points, bands at 18 k-points): 16 s on 4 vCPUs (AMD EPYC).", "BoltzTraP2, band interpolation and Boltzmann transport (8 atoms, 4 bands, 613 irreducible k-points): 38 s on 4 vCPUs (AMD EPYC).", "Together these used 23 vCPU-minutes."]}}